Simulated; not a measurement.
{"formula": "Y3Pd12Bi", "space_group": "P4/mmm", "property": "plasma frequency and Fermi velocity", "method": {"name": "r²SCAN", "program": "The DFT code and BoltzTraP2 26.3.1", "known_error": "In our tests on 28 metals, its plasma frequencies missed the measured ones by 13% in the median and were mostly too high, most of all in the magnets Fe and FeSn, at 1.7 and 2.6 times the measured."}, "notes": ["BoltzTraP2 interpolated the bands from 513 irreducible k-points. The sums over the Fermi surface are at 300 K, without spin–orbit coupling. The plasma frequency is Drude's, unscreened. All electrons are taken to have one mean free path λ, which isn't calculated. Correlations that make electrons heavier are left out."], "structure": {"cell": {"a": 4.099, "c": 16.347}, "sites": [["Y", "1a", 0, 0, 0], ["Y", "2g", 0, 0, 0.2478], ["Pd", "1c", 0.5, 0.5, 0], ["Pd", "1d", 0.5, 0.5, 0.5], ["Pd", "2h", 0.5, 0.5, 0.253], ["Pd", "4i", 0, 0.5, 0.1252], ["Pd", "4i", 0, 0.5, 0.3761], ["Bi", "1b", 0, 0, 0.5]], "relaxed_in": "r²SCAN", "starting_structure": "a calculated one from the Alexandria database"}, "values": {"plasma_frequency_eV": 3.12, "rms_fermi_velocity_1e5_m_per_s": 4.74, "resistivity_times_mean_free_path_1e-16_ohm_m2": 26.5, "lowest_plasma_frequency_eV": 2.7, "highest_plasma_frequency_eV": 3.32, "resistivity_times_mean_free_path_along_best_axis_1e-16_ohm_m2": 24.4, "resistivity_times_mean_free_path_along_worst_axis_1e-16_ohm_m2": 31.8}, "ground_state": {"method": "r²SCAN", "program": "dft", "energy_above_hull_meV_per_atom": 1, "magnetic_order": "none"}, "notes_on_the_results": {"notes": ["The plasma frequency is 3.32 eV in the ab plane and 2.70 along c, with a root mean square of 3.12. On their own k-mesh, these sums have 0.28 states per eV and atom at the Fermi level.", "The resistivity times λ is 24.4 × 10⁻¹⁶ Ω m² in the ab plane and 31.8 along c, with a harmonic mean of 26.5."]}, "run_times": {"this_property": ["r²SCAN single point with band energies, 7 runs (16 atoms, 196 k-points): from 11 s (bands at 40 k-points) to 43 s (bands at 320 k-points) on 16 vCPUs (AMD EPYC), summing to 3.5 min.", "BoltzTraP2, band interpolation and Boltzmann transport, 4 runs (16 atoms, 10 bands): from 5 s (40 irreducible k-points) to 7 s (513 irreducible k-points) on 4 vCPUs (AMD EPYC), summing to 24 s.", "Together these used 58 vCPU-minutes."]}}